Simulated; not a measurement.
{"formula": "Ti4NiGe3", "space_group": "I4/mcm", "property": "magnetic ground state among collinear orders", "method": {"name": "r²SCAN", "program": "dft", "known_error": "On metals of V to Ni other than oxides and halides in our tests, it told rightly whether a magnet has a net moment or is an antiferromagnet in 82 of 96, made strong magnets' net moments 14% too large on average, and gave moments to 13 of 22 that have no magnetic order. Its competing phases and elements may have used any of our builds. Put on one zero, their energies agreed within 0.13 meV per atom in nine of ten, but about one magnetic run in fifty ended in another state."}, "notes": ["The moments are spins alone, and a site's is that within a sphere whose radius is about 0.4 of its atom's shortest bond.", "A label such as Ge1 counts that element's sites, in the structure's order.", "The polarisation is averaged over about 0.1 eV.", "Moments that are too large can reverse the polarisation's sign, as they do in iron.", "In our tests r²SCAN made most magnetic metals' net moments too large, a few by over half. A weak moment can be several times too large, and even a large one may not be real."], "caution": "Some of these results are doubtful; see the notes after them.", "values": {"magnetic_order": "ferromagnetic", "kind_of_order_is_decided_in_this_method": false, "net_moment_μB_per_formula_unit": 3.27, "magnetisation_T": 0.32, "site_moments_μB": {"Ti": 0.58, "Ni": 0.37, "Ge1": -0.04, "Ge2": -0.03}, "spin_polarisation_at_fermi_level_percent": 1, "list_of_orders": [{"order": "parallel spins", "energy_meV_per_magnetic_atom": 0}, {"order": "spins opposed in none of the Ti–Ti pairs at 2.70 Å, none at 2.98 Å, all at 3.13 Å and half at 4.96 Å", "energy_meV_per_magnetic_atom": 1.8}, {"order": "spins opposed in none of the Ti–Ti pairs at 2.70 Å, all at 2.98 Å and 1/3 at 4.96 Å (0.3 μB on only half of the Ti and no moment on Ni)", "energy_meV_per_magnetic_atom": 16.9}, {"order": "spins opposed in none of the Ti–Ti pairs at 2.70 Å, all at 2.98 Å, none at 3.13 Å and half at 4.96 Å (0.2 μB on Ti and no moment on Ni)", "energy_meV_per_magnetic_atom": 17.1}]}, "structure": {"cell": {"a": 9.85, "c": 4.958}, "sites": [["Ti", "16k", 0.0843, 0.2218, 0], ["Ni", "4b", 0, 0.5, 0.25], ["Ge", "4a", 0, 0, 0.25], ["Ge", "8h", 0.1506, 0.6506, 0]], "relaxed_in": "r²SCAN", "starting_structure": "a calculated one from the Alexandria database"}, "ground_state": {"method": "r²SCAN", "program": "dft", "energy_above_hull_meV_per_atom": 103}, "notes_on_the_results": {"notes": ["By their coarse meshes of k-points, the list's energies can be several meV off.", "The magnetic order is undecided, since the lowest states are too close to rank with confidence. One of them has opposed spins and no net moment, and the values are for another.", "This is the lowest state found from 75 collinear starts. The list's distances and energies, per Ti or Ni atom, are from rougher runs with fewer k-points, on the structure relaxed from parallel spins. With the two compared states relaxed and with the full k-points, the best other state lies 0.3 meV per Ti or Ni atom higher. The list leaves out further states, from +17.6 up."]}}